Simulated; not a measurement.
{"formula": "C8H11FeO5", "space_group": "P2_1/m", "property": "altermagnetism and spin splitting", "method": {"name": "r²SCAN+rVV10", "program": "dft", "known_error": "Its classing of a given order agreed with a second analysis for all 137 antiferromagnets in our tests, and r²SCAN overstated the largest splitting by 40% in the one metal that we set against photoemission (Yang et al., arXiv:2405.12575)."}, "notes": ["These values belong to the calculated collinear order, which may well not be the real one, and another order would have others.", "A mean splitting is over a k-mesh with points where symmetry allows no splitting, which in our tests made it typically 5% too low, and can hide most of a small one.", "The remaining notes are on the crystal's structure and ground state.", "Without a U, the gap in r²SCAN+rVV10 of a compound with moments on an open d shell can be several times too narrow.", "r²SCAN+rVV10 can choose the wrong magnetic order, or give one to a crystal that really has none."], "structure": {"cell": {"a": 7.713, "b": 6.885, "c": 8.499, "beta": 107.2}, "sites": [["Fe", "2a", 0, 0, 0], ["H", "2e", 0.1698, 0.25, 0.1923], ["H", "2e", 0.4381, 0.25, 0.0583], ["H", "2e", 0.5813, 0.25, 0.5515], ["H", "4f", 0.1499, 0.5622, 0.6033], ["H", "4f", 0.2853, 0.0625, 0.503], ["H", "4f", 0.4283, 0.0619, 0.8083], ["H", "4f", 0.4345, 0.0585, 0.2928], ["C", "2e", 0.5629, 0.25, 0.1626], ["C", "2e", 0.713, 0.25, 0.5246], ["C", "2e", 0.7165, 0.25, 0.0845], ["C", "2e", 0.8484, 0.25, 0.6953], ["C", "4f", 0.28, 0.5672, 0.5755], ["C", "4f", 0.436, 0.5665, 0.7355], ["O", "2e", 0.1169, 0.25, 0.0742], ["O", "4f", 0.1024, 0.5877, 0.2371], ["O", "4f", 0.227, 0.5873, 0.9485]], "relaxed_in": "r²SCAN+rVV10", "starting_structure": "a measured one from the Crystallography Open Database"}, "values": {"is_altermagnet": true, "largest_spin_moment_within_a_sphere_μB": 3.92, "wave_type": "d", "mean_splitting_in_the_top_1_eV_of_filled_states_eV": 0.009, "mean_splitting_in_the_bottom_1_eV_of_empty_states_eV": 0.001, "largest_splitting_in_those_filled_states_eV": 0.047, "is_clearly_below_other_sorts_of_order": false, "best_other_order_less_best_altermagnet_meV_per_magnetic_atom": null}, "ground_state": {"method": "r²SCAN+rVV10", "program": "dft", "energy_above_hull_meV_per_atom": 104, "magnetic_order": "antiferromagnetic"}, "notes_on_the_results": {"notes": ["In the calculated order, spins are opposed in all of the Fe–Fe pairs at 3.44 Å. The real crystal's pattern can be another.", "It is an altermagnet, of d-wave type. No translation or inversion takes one spin's atoms to the other's, but a twofold screw rotation does. So the two spins' bands are split, with a sign that changes across two surfaces through Γ. Of the orders that were searched, the best that isn't an altermagnet came out no higher than it. That compares the best order of each sort on the structure and k-points of the search's rougher runs, and so leaves out what each gains by relaxing. The two oppose about the same shares of the near pairs of spins, so a list of orders by those shares may show them as one. An order that alternates from cell to cell is no altermagnet. For each of the 7 distinct ways to double the cell, the one that is most like this order was also run, with no atom moved from this order's own relaxed structure. The lowest of those, which alternates across the (001) planes, lies within 0.5 meV per Fe of it, which is too close to rank.", "The splittings leave out spin–orbit coupling, and are between each band and the same band of the other spin at its k-point. The largest splitting found in the top 1 eV of the filled states is 0.047 eV, between −0.96 and −0.91 eV from the valence top, at a point near k = (0.12, 0.17, 0). Bands are paired in order of energy, which understates a splitting where they cross. Here k is in the reciprocal axes of the conventional cell."]}, "run_times": {"this_property": ["r²SCAN+rVV10 single point, 8 runs (spin-polarised): from 27 s (50 atoms, 64 k-points) to 58 s (100 atoms, 32 k-points) on 16 vCPUs (AMD EPYC), summing to 4.9 min."]}}